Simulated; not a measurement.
{"film": "Mo3Si", "face": "Mo₃Si(110)", "precursor": "MoBr4", "co_reactants": ["SiHCl3", "H2"], "about": "A calculated cycle of thermal atomic layer deposition (ALD), in growth on one face of the film itself, so it says nothing of nucleation on another material. Its values are calculated, and use a measurement only where they say so. The precursor and the process may never have been tried, and volatility wasn't calculated. * marks an adsorbed species, (g) a gas and (s) a solid. Formulas show which atoms are joined, and no multiple bonds.", "caveat": "In rev-vdW-DF2's tests of this slab with Cl, CO and an adatom, a finer k-mesh than the energies' moved an energy of adsorption by up to 0.008 eV (0.5%), a wider cell (where the site was the same) by 0.005 eV (0.3%), and more held layers by 0.05 eV (3.1%), where the percentages are of those energies' mean size.", "series": ["Thermal ALD on Mo₃Si(110) with SiHCl3 and then H2, in which the metal's precursor changes", "Thermal ALD on Mo₃Si(110) from MoBr4, in which the co-reactant changes", "Thermal ALD from MoBr4 and SiHCl3 and then H2, in which the film or its face changes"], "conditions": "MoBr4 at 10 Pa for 2 s, then SiHCl3 at 100 Pa for 10 s, then H2 at 100 Pa for 10 s, each followed by 5 s in vacuum.", "method": {"slab": "The slab was cut from the crystal at rev-vdW-DF2's lattice (a = 4.891 Å), and is 6.7 Å thick, with its lowest 44% of atoms held and Si outermost. In rev-vdW-DF2 it had the lowest surface energy of 15 endings of 5 low-index faces that aren't polar, each in its smallest cell, at chemical potentials midway between those of the film's equilibria with its two neighbouring solids.", "dft": "Plane-wave PAW DFT in our DFT code. Each adsorbed fragment and each step was calculated alone on a slab about 11 to 14 Å wide. Learned potentials proposed poses and paths, and rev-vdW-DF2 gave the structures and the adsorbates' harmonic vibrations. r²SCAN+rVV10, optB88-vdW and RPBE are single points on those. optB88-vdW is close kin to rev-vdW-DF2, so their agreement shows little. RPBE has no dispersion, and can leave a molecule unbound on those structures, which acts as a false barrier to its landing, so its kinetics means little for bulky precursors.", "network": "The steps were listed by rule: the loss of each ligand, the scissions of small fragments, chosen transfers of H and of ligands, and the ways to volatile products. A step outside that list may be faster. A metal complex or silane that any of our cycles doses is taken only in the pose in which it lands, even where a step makes it on the face. Some have a form that is lower by 0.2 to about 2 eV, so such a step can be far too slow.", "rates": "Harmonic transition-state theory, on the adsorbates' own modes less a saddle's lowest, with those under 50 cm⁻¹ raised to that, and ideal gases with their full entropy. There's no tunnelling, and equivalent paths count once. Diffusion and a molecule's landing in its adsorbed state are assumed to have no barrier. An atom joins or leaves a solid, with no barrier, as a bare adatom. On a flat face a lone one usually lies well above the solid, so the last ligand may leave more easily at a real step or island. A metal atom can also do so with one of the face's O, as at a kink, and in a further run with one halogen. Either can give etching, which may or may not be real. Where DFT's layers of a compound film's own elements, or of Al or Zn, gather into islands, atoms also pass straight between those and the solids, which can speed etching as well as growth, though a step's values are a lone adatom's. Other atoms first have to leave theirs.", "simulation": "Our own mean-field rate equations, with 15 sites a nm² and nothing fitted to measurements, ran from the clean face for up to 100 cycles. Residues can go on building up for thousands, so even a growth that isn't marked as still changing may later fall, or stop. By-products never return, one with a metal, Si or B but no C or H leaves no faster than its vapour pressure in that functional allows (where it isn't also a reactant, and the calculated solids and 100 Pa of O2 can make it up; RPBE's is often many powers of ten above the others', and can give false etching), and the face keeps its structure. In a cycle, residues stay on top and block the face, and a solid that their chemical potentials favour is only noted. The precursor was also run by itself, on the steps that all its cycles on this face share, and once more with its metal's carbides, nitrides, oxides and phosphides free to grow and one atomic layer of the film within reach. Any carbon of its own can also become graphite, with no barrier, in a third such run, and in no other. In those three its own O, and its N except on a nitride, are crowded as its other fragments are. No other solid has a surface of its own, so the model can miss the growth of an oxide that ends a real window. The cycles ended sooner only where they repeated exactly, or were very slow to integrate. Any others are marked as still changing if their deposit varied by over 5% plus 0.005 atoms a nm² in the last 30, unless they swing. A swing's mean can depend on the time steps. The metal and each calculated compound of the film's two elements can grow, with no barrier to nucleation or to mixing, though a bare metal atom reaches a compound only through its pure solid, and one atomic layer of the earlier film can react in each cycle, or in the whole of a reactant's run by itself. Many windows rest on that depth. Si or B that nothing takes up stays adsorbed, so its dose limits itself by assumption. Bare foreign adatoms that are under 1e-20 a site name no solid, unless the face also holds islands of them, or bare carbon chains.", "crowding": "A fragment's binding weakens as in DFT's layers of it, or of one with the same two or more atoms other than H, and steeply beyond the densest, which a small cell can make too sharp for a large ligand. Any other, and NH3, is raised by the layer's spreading pressure times its van der Waals footprint, and if it's volatile by at most its binding. Any attraction in DFT's layers is left out, unless single atoms gather into islands. A gas with a calculated vapour pressure counts as volatile above 1e-4 Pa, a sharp switch that can itself start or stop the growth. Only this cycle's own layers lend their curves, so another cycle on this face may crowd the same fragment differently. A molecule that may lie on top of the layer takes almost no room, so one that evaporates slowly can pile up past a layer. A metal complex's saddle is raised as its reactants are, and any other by the mean of its two sides. There are no hydrogen bonds between unlike species, so NH3 and H2O are hindered too much. In 5678 of our rev-vdW-DF2 calculations of a fragment or a saddle in a layer of another, made after this rule was chosen, the mean rise was 0.52 eV, and 0.80 eV by this rule, whose mean error was 0.50 eV (77% of the rises' mean size). 40% of those layers were of O, CO, Cl or F, and 75% on pure metals. A full layer can jam, since a step's products need their whole size in it, which can give a false lack of growth. Growth can be very sensitive to those sizes: making one residue 7% smaller cut one cycle's a hundredfold, and giving fragments that differ only in H their own sizes, in place of one, moved some onsets by over 200 K, in several functionals alike. The model also assumes that H crowds only H, that bare metal atoms crowd only each other, that a co-reactant's own O, N, halogen, Si, B, Al or Zn species crowd only each other (but for O beside a halide or oxide precursor), and that all the rest crowd each other. In DFT's layers those groups do crowd each other. The assumption stands in for a real layer's defects and for reactions on top of it, so the groups' amounts can add up to more than a real face holds. One further run has a single group."}, "checks_against_measurements": ["This model missed our pass mark against published processes (70% of each outcome right, and temperatures within 50 K, better than guessing their median and 75% in order). So did an earlier version, whose cases guided its changes. It ran at its own doses, on flat faces, and is fitted to no case, but wasn't built blind to any. Growth counted, self-limited or not, at any temperature that the paper tried, unless one foreign solid stayed favoured. The figures are rev-vdW-DF2's. Its new cases are too few for a pass. Of 6 processes that grew the metal, it grew it in 3, but all of those are just old cases with one more dose. In 6 that grew an oxide or a nitride, it grew no metal, but nothing else either. For 7 precursors, its temperatures of decomposition were a mean 219 K from the published ones (42% of the absolute temperature; +162 K with its sign), or 120 K (23%; +40 K) if their carbon can become graphite, against 85 K for guessing their median. Many of the published ones are only upper bounds, and one is disputed. On the old cases, which are no test of the changes, it grew the metal in 19 of the 24 that did (RPBE in 4, and rev-vdW-DF2 in 2 if every adsorbate crowds every other), and wrongly in 3 of the 11 that didn't. It was off by 78 K (16%; +58 K) in 18 lowest reported temperatures of growth, against 47 K for guessing, and by 267 K (50%; +255 K) in 8 of decomposition, or 126 K (24%; +37 K) with graphite, against 86 K. Temperatures outside 50 to 650 °C count as those ends, and without graphite 9 of the 15 precursors didn't decompose below 650 °C. Most of the processes that grew the metal burn the ligands of Ru, Rh or Ir, and none confirms the model's growth from a chloride, or of a silicide or an aluminide.", "Against the tabulated enthalpies of 26 whole reactions of 12 precursors (halides, carbonyls and RuO₄), for each molecule of precursor, the mean absolute error was 1.57 eV (47% of the mean size) in rev-vdW-DF2, 1.59 (47%) in r²SCAN+rVV10, 1.94 (57%) in optB88-vdW and 1.76 (52%) in RPBE. Every one was too far uphill in every method, so the methods' spread doesn't show this error. VASP repeated three of them in all but RPBE, and was a further 0.05 to 0.36 eV uphill (2% to 13% of the error). In rev-vdW-DF2, 93 differences between them of over 0.3 eV (5.1 on average) were 15% off, and 95% had the right sign. So rev-vdW-DF2 missed our pass mark (0.5 eV and 15%). For 3 that burn two precursors' ligands, the mean absolute error was 5.53 eV (8.9% of the mean size) in rev-vdW-DF2, 4.46 (7.1%) in r²SCAN+rVV10, 5.67 (9.1%) in optB88-vdW and 4.88 (7.8%) in RPBE. So rev-vdW-DF2 missed our pass mark (the same).", "Against 15 barriers of small molecules on Ru, Rh, Ir and NiAl, derived from measurements (three are those of functionals that match molecular beams, one of them RPBE), the mean absolute error was 0.41 eV (46% of the mean size) in rev-vdW-DF2, 0.50 (55%) in r²SCAN+rVV10, 0.35 (39%) in optB88-vdW and 0.16 (18%) in RPBE. On average rev-vdW-DF2 put the 7 from the gas 0.56 eV (77%) too low, the 5 splittings on the surface 0.29 eV (31%) too low and the 3 recombinations 0.28 eV (22%) too high. In rev-vdW-DF2, 29 differences between them of over 0.2 eV (0.87 on average) were 58% off, and 86% had the right sign. So rev-vdW-DF2 missed our pass mark (0.2 eV and 25%, with differences under 50% off and 85% right in sign). RPBE met it. Trends between faces are barely tested. No measured case had a halogen, a precursor or a large ligand, or was on Mo or a silicide.", "Against 9 binding energies of H, O and small molecules on Ru, Rh and Ir, derived from measurements, the mean absolute error was 0.33 eV (29% of the mean size) in rev-vdW-DF2, 0.49 (43%) in r²SCAN+rVV10, 0.33 (29%) in optB88-vdW and 0.29 (25%) in RPBE. In rev-vdW-DF2, all of them were too strong. RPBE's error is mostly that of NH₃ and two alkanes, which it binds too weakly or not at all. In rev-vdW-DF2, 7 differences between them of over 0.2 eV (0.61 on average) were 25% off, and 100% had the right sign. So rev-vdW-DF2 missed our pass mark (0.2 eV and 25%, with differences under 50% off and 85% right in sign). Trends between faces are barely tested. No measured case had a halogen, a precursor or a large ligand, or was on Mo or a compound."], "this_network": {"fragments": 48, "steps": {"with a saddle": 62, "with no saddle on their lowest proposed path": 1, "with an estimated top": 3, "dropped, since a fragment of theirs falls apart by itself": 2, "left out for want of a value": 1}, "layers": 8, "left_out": ["SiBr* + H* → HBr* + Si*"]}, "how_steps_are_given": "Each functional's list is the reaction energy and the barrier (electronic, in eV), and log10 of the rate constant per second at 200, 300 and 400 °C. All are for the bare face, and count from reactants that lie apart, so crowding changes them. A rate is the constant times each reactant's coverage, and a landing's is for one site at its dose's pressure. The bonds and the prefactor are rev-vdW-DF2's, and the prefactor goes with the electronic barrier at 300 °C. The lists of fastest steps rank only scissions, chosen transfers and desorption, and not additions or most other reverse steps, which may be faster.", "cycle": {"simulation": "rev-vdW-DF2's at 175 °C", "outcome": "self-limited growth", "its last cycle's balance for each Mo atom, to two figures, without traces but with side reactions, which an endless supply of gas can make huge": "MoBr4(g) + 1.6 SiHCl3(g) + 1.2 H2(g) → 0.077 Mo5Si3(s) + 0.2 Mo3Si(s) + 0.15 SiBr4(g) + 0.19 SiBr3Cl(g) + 0.74 SiBr2Cl2(g) + 0.12 SiBrCl3(g) + 1.2 HBr(g) + 2.9 HCl(g)", "route": "One closed route along that cycle's net flows, for one unit of Mo3Si. Others run beside it, so its net reaction needn't be the balance.", "net": {"reaction": "3 MoBr4(g) + 7 SiHCl3(g) + H2(g) → Mo3Si(s) + 6 SiBr2Cl2(g) + 9 HCl(g)", "electronic energy, and free energy at 200, 300 and 400 °C with each gas at 1 bar, in eV": {"rev-vdW-DF2": [-0.43, -2.57, -2.99, -3.41], "r²SCAN+rVV10": [0.59, -1.54, -1.97, -2.39], "optB88-vdW": [0.81, -1.32, -1.75, -2.17], "RPBE": [0.78, -1.35, -1.78, -2.2]}, "agreement": "The functionals agree on the sign at 300 °C, where they differ by up to 1.24 eV, or 58% of its mean size.", "by_other_methods": {"about": "Enthalpy at 298 K, partly from measurement. The gases and the solid's free atoms are in each method, in Gaussians, with rev-vdW-DF2's vibrations. The atoms condense by their elements' measured enthalpies of sublimation (CRC Handbook, 2000), and a compound forms from its elements in rev-vdW-DF2. It has no spin–orbit coupling, whose lowering of a heavy atom would put deposition further downhill. No rate or simulation uses it. Against the tabulated enthalpies of 12 reductions of gaseous halides and oxides by H₂, the mean absolute error was 0.46 eV (20% of the mean size) in ωB97M-V, 0.55 (23%) in ωB97M(2) and 0.35 (15%) in CCSD(T). So ωB97M-V missed our pass mark (0.5 eV and 15%). On the 26 reactions by which the slabs' methods were checked, the mean absolute error was 0.72 eV (21% of the mean size) in ωB97M-V, 0.85 (25%) in ωB97M(2) and 0.32 (9.4%) in CCSD(T). On the 3 that burn ligands, the mean absolute error was 1.68 eV (2.7% of the mean size) in ωB97M-V, 1.68 (2.7%) in ωB97M(2) and 0.32 (2.1%) in CCSD(T) (on the 1 that gave a value). No scored case had Rh or Ir.", "enthalpy_at_25_°C_eV": {"CCSD(T)": -3.47, "ωB97M-V": -3.7, "ωB97M(2)": -2.61}}}, "doses": [{"dose": "MoBr4", "sum": "3 MoBr4(g) → 3 MoBr3* + 3 Br*", "steps": [{"step": "MoBr4(g) → MoBr4*", "times": "3", "rev-vdW-DF2": [-3.6, 0.0, 3.6, 3.6, 3.5], "r²SCAN+rVV10": [-3.33, 0.0, 3.6, 3.6, 3.5], "optB88-vdW": [-3.52, 0.0, 3.6, 3.6, 3.5], "RPBE": [-1.73, 0.0, 3.6, 3.6, 3.5]}, {"step": "MoBr4* → MoBr3* + Br*, with no saddle by assumption", "times": "3", "note": "Many starts of MoBr4* fell apart as they relaxed on the learned potential PET-MAD, so the simulation lets it split and rejoin with no saddle, beside any path that has one. DFT didn't test that.", "reaction_energy_eV": {"rev-vdW-DF2": -0.58, "r²SCAN+rVV10": -0.58, "optB88-vdW": -0.52, "RPBE": -0.5}}]}, {"dose": "SiHCl3", "sum": "5/4 Mo3Si(s) + 7 SiHCl3(g) + SiBr3* + 11 Br* → 3/4 Mo5Si3(s) + 6 SiBr2Cl2(g) + SiBr2Cl* + 7/2 H2(g) + 8 Cl*", "steps": [{"step": "SiHCl3(g) → SiHCl3*", "times": "7", "rev-vdW-DF2": [-0.49, 0.0, 4.8, 4.8, 4.8], "r²SCAN+rVV10": [-0.52, 0.0, 4.8, 4.8, 4.8], "optB88-vdW": [-0.56, 0.0, 4.8, 4.8, 4.8], "RPBE": [0.21, 0.21, -0.8, -0.2, 0.3]}, {"step": "SiHCl3* → SiCl3* + H*", "times": "7", "rev-vdW-DF2": [-0.91, 0.0, 12.1, 12.1, 12.1], "r²SCAN+rVV10": [-0.84, 0.0, 12.2, 12.2, 12.2], "optB88-vdW": [-0.79, 0.02, 11.9, 11.9, 11.9], "RPBE": [-0.56, 0.09, 11.1, 11.3, 11.4], "bonds_at_the_saddle": "Si–H 1.53 Å", "log10_prefactor": 12.1}, {"step": "SiBr3* → SiBr2* + Br*", "rev-vdW-DF2": [0.01, 0.19, 10.7, 11.0, 11.3], "r²SCAN+rVV10": [-0.02, 0.22, 10.3, 10.8, 11.1], "optB88-vdW": [0.04, 0.2, 10.6, 11.0, 11.2], "RPBE": [-0.02, 0.22, 10.4, 10.8, 11.1], "bonds_at_the_saddle": "Si–Br 3.12 Å", "log10_prefactor": 12.7}, {"step": "SiCl3* → SiCl2* + Cl*", "times": "7", "rev-vdW-DF2": [0.09, 0.33, 9.5, 10.1, 10.6], "r²SCAN+rVV10": [0.09, 0.42, 8.7, 9.4, 10.0], "optB88-vdW": [0.14, 0.35, 9.3, 10.0, 10.4], "RPBE": [0.15, 0.45, 8.3, 9.2, 9.7], "bonds_at_the_saddle": "Si–Cl 3.01 Å", "log10_prefactor": 13.1}, {"step": "SiBr2* → SiBr* + Br*", "rev-vdW-DF2": [-0.09, 0.26, 10.3, 10.7, 11.1], "r²SCAN+rVV10": [-0.12, 0.33, 9.5, 10.1, 10.6], "optB88-vdW": [-0.05, 0.26, 10.2, 10.7, 11.1], "RPBE": [-0.13, 0.29, 9.9, 10.5, 10.8], "bonds_at_the_saddle": "Br–Si 2.94 Å", "log10_prefactor": 13.0}, {"step": "SiBr* → Br* + Si*", "rev-vdW-DF2": [-0.27, 0.19, 10.6, 10.9, 11.2], "r²SCAN+rVV10": [-0.21, 0.3, 9.4, 10.0, 10.4], "optB88-vdW": [-0.2, 0.22, 10.3, 10.7, 11.0], "RPBE": [0.01, 0.42, 8.2, 8.9, 9.5], "bonds_at_the_saddle": "Si–Br 2.46 Å", "log10_prefactor": 12.6}, {"step": "SiCl2* + Br* → SiBrCl2*", "times": "7", "rev-vdW-DF2": [-0.02, 0.17, 10.8, 11.1, 11.3], "r²SCAN+rVV10": [-0.01, 0.23, 10.2, 10.6, 10.9], "optB88-vdW": [-0.07, 0.16, 10.9, 11.2, 11.4], "RPBE": [-0.09, 0.23, 10.2, 10.6, 10.9], "bonds_at_the_saddle": "Si–Br 3.02 Å", "log10_prefactor": 12.6}, {"step": "SiBrCl2* → SiBrCl* + Cl*", "times": "7", "rev-vdW-DF2": [0.09, 0.33, 9.5, 10.1, 10.5], "r²SCAN+rVV10": [0.1, 0.41, 8.6, 9.4, 9.9], "optB88-vdW": [0.15, 0.35, 9.3, 9.9, 10.4], "RPBE": [0.16, 0.44, 8.3, 9.1, 9.7], "bonds_at_the_saddle": "Cl–Si 3.09 Å", "log10_prefactor": 13.0}, {"step": "SiBrCl* + Br* → SiBr2Cl*", "times": "7", "rev-vdW-DF2": [-0.03, 0.17, 10.8, 11.1, 11.3], "r²SCAN+rVV10": [0.0, 0.23, 10.1, 10.6, 10.9], "optB88-vdW": [-0.06, 0.16, 10.9, 11.2, 11.4], "RPBE": [0.0, 0.24, 10.1, 10.5, 10.8], "bonds_at_the_saddle": "Si–Br 3.11 Å", "log10_prefactor": 12.6}, {"step": "SiBr2Cl* + Cl* → SiBr2Cl2*", "times": "6", "note": "Its top is the highest of several saddles.", "rev-vdW-DF2": [1.4, 1.52, -3.9, -1.0, 1.0], "r²SCAN+rVV10": [1.22, 1.46, -3.2, -0.5, 1.4], "optB88-vdW": [1.34, 1.5, -3.6, -0.8, 1.2], "RPBE": [1.09, 1.35, -2.1, 0.4, 2.2], "bonds_at_the_saddle": "Si–Cl 2.07 Å", "log10_prefactor": 12.4}, {"step": "SiBr2Cl2* → SiBr2Cl2(g)", "times": "6", "rev-vdW-DF2": [0.59, 0.59, 11.2, 12.1, 12.7], "r²SCAN+rVV10": [0.62, 0.62, 10.9, 11.9, 12.5], "optB88-vdW": [0.66, 0.66, 10.5, 11.5, 12.2], "RPBE": [-0.41, 0.0, 13.0, 13.1, 13.1], "log10_prefactor": 17.3}, {"step": "2 H* → H2*", "times": "7/2", "rev-vdW-DF2": [-0.2, 0.04, 13.0, 13.1, 13.1], "r²SCAN+rVV10": [-0.16, 0.1, 13.0, 13.1, 13.1], "optB88-vdW": [-0.27, 0.0, 13.0, 13.1, 13.1], "RPBE": [-0.3, 0.0, 13.0, 13.1, 13.1], "bonds_at_the_saddle": "H–H 1.39 Å", "log10_prefactor": 13.4}, {"step": "H2* → H2(g)", "times": "7/2", "rev-vdW-DF2": [0.38, 0.38, 11.6, 12.2, 12.5], "r²SCAN+rVV10": [0.45, 0.45, 10.9, 11.5, 12.0], "optB88-vdW": [0.32, 0.32, 12.2, 12.6, 12.9], "RPBE": [0.16, 0.16, 13.0, 13.1, 13.1], "log10_prefactor": 15.5}, {"step": "5/4 Mo3Si(s) + Si* → 3/4 Mo5Si3(s)", "reaction_energy_eV": {"rev-vdW-DF2": -0.36, "r²SCAN+rVV10": -0.43, "optB88-vdW": -0.37, "RPBE": -0.46}}]}, {"dose": "H2", "sum": "3/4 Mo5Si3(s) + 3 MoBr3* + SiBr2Cl* + 9/2 H2(g) + 8 Cl* → 9/4 Mo3Si(s) + SiBr3* + 9 HCl(g) + 8 Br*", "steps": [{"step": "SiBr2Cl* → SiBr2* + Cl*", "rev-vdW-DF2": [0.18, 0.42, 8.2, 9.0, 9.6], "r²SCAN+rVV10": [0.15, 0.49, 7.5, 8.4, 9.1], "optB88-vdW": [0.2, 0.42, 8.3, 9.1, 9.6], "RPBE": [0.14, 0.44, 8.1, 8.9, 9.5], "bonds_at_the_saddle": "Cl–Si 3.07 Å", "log10_prefactor": 12.7}, {"step": "MoBr3* → MoBr2* + Br*", "times": "3", "rev-vdW-DF2": [0.01, 0.18, 10.6, 10.9, 11.1], "r²SCAN+rVV10": [0.03, 0.22, 10.1, 10.5, 10.8], "optB88-vdW": [0.02, 0.16, 10.8, 11.1, 11.3], "RPBE": [-0.09, 0.12, 11.2, 11.4, 11.6], "bonds_at_the_saddle": "Mo–Br 4.12 Å", "log10_prefactor": 12.5}, {"step": "MoBr2* → MoBr* + Br*", "times": "3", "rev-vdW-DF2": [0.3, 0.4, 8.6, 9.3, 9.9], "r²SCAN+rVV10": [0.32, 0.45, 8.0, 8.9, 9.4], "optB88-vdW": [0.3, 0.37, 8.8, 9.5, 10.0], "RPBE": [0.06, 0.22, 10.4, 10.9, 11.2], "bonds_at_the_saddle": "Mo–Br 3.88 Å", "log10_prefactor": 12.8}, {"step": "H2(g) → H2*", "times": "9/2", "rev-vdW-DF2": [-0.38, 0.0, 5.8, 5.7, 5.7], "r²SCAN+rVV10": [-0.45, 0.0, 5.8, 5.7, 5.7], "optB88-vdW": [-0.32, 0.0, 5.8, 5.7, 5.7], "RPBE": [-0.16, 0.0, 4.8, 4.7, 4.7]}, {"step": "3/4 Mo5Si3(s) → 5/4 Mo3Si(s) + Si*", "reaction_energy_eV": {"rev-vdW-DF2": 0.36, "r²SCAN+rVV10": 0.43, "optB88-vdW": 0.37, "RPBE": 0.46}}, {"step": "MoBr* → Mo* + Br*", "times": "3", "rev-vdW-DF2": [0.85, 0.85, 3.4, 5.0, 6.1], "r²SCAN+rVV10": [0.94, 0.96, 2.2, 4.0, 5.3], "optB88-vdW": [0.87, 0.87, 3.2, 4.9, 6.0], "RPBE": [1.0, 1.03, 1.5, 3.4, 4.8], "bonds_at_the_saddle": "Mo–Br 4.01 Å", "log10_prefactor": 12.5}, {"step": "SiBr2* + Br* → SiBr3*", "rev-vdW-DF2": [-0.01, 0.18, 10.7, 11.1, 11.3], "r²SCAN+rVV10": [0.02, 0.25, 10.0, 10.5, 10.8], "optB88-vdW": [-0.04, 0.16, 10.9, 11.2, 11.4], "RPBE": [0.02, 0.25, 10.0, 10.5, 10.8], "bonds_at_the_saddle": "Si–Br 3.12 Å", "log10_prefactor": 12.6}, {"step": "H2* → 2 H*", "times": "9/2", "rev-vdW-DF2": [0.2, 0.24, 10.7, 11.1, 11.3], "r²SCAN+rVV10": [0.16, 0.26, 11.1, 11.4, 11.6], "optB88-vdW": [0.27, 0.27, 9.9, 10.4, 10.7], "RPBE": [0.3, 0.3, 9.7, 10.2, 10.6], "bonds_at_the_saddle": "H–H 1.39 Å", "log10_prefactor": 13.2}, {"step": "Cl* + H* → HCl*", "times": "9", "rev-vdW-DF2": [0.87, 0.92, 4.7, 6.5, 7.7], "r²SCAN+rVV10": [0.9, 0.96, 4.3, 6.1, 7.4], "optB88-vdW": [0.83, 0.88, 5.1, 6.8, 8.0], "RPBE": [0.72, 0.74, 6.5, 8.0, 9.1], "bonds_at_the_saddle": "Cl–H 1.33 Å", "log10_prefactor": 14.6}, {"step": "HCl* → HCl(g)", "times": "9", "rev-vdW-DF2": [0.29, 0.29, 11.6, 12.0, 12.2], "r²SCAN+rVV10": [0.32, 0.32, 11.2, 11.7, 12.0], "optB88-vdW": [0.3, 0.3, 11.5, 11.9, 12.2], "RPBE": [-0.12, 0.0, 13.0, 13.1, 13.1], "log10_prefactor": 14.5}, {"step": "Mo* → Mo(s)", "times": "3", "reaction_energy_eV": {"rev-vdW-DF2": -1.19, "r²SCAN+rVV10": -1.27, "optB88-vdW": -1.19, "RPBE": -1.09}}, {"step": "1/2 Mo(s) + Si* → 1/2 MoSi2(s)", "times": "6", "reaction_energy_eV": {"rev-vdW-DF2": -0.33, "r²SCAN+rVV10": -0.4, "optB88-vdW": -0.3, "RPBE": -0.4}}, {"step": "3/5 MoSi2(s) → 1/5 Mo3Si(s) + Si*", "times": "5", "reaction_energy_eV": {"rev-vdW-DF2": 0.23, "r²SCAN+rVV10": 0.28, "optB88-vdW": 0.2, "RPBE": 0.29}}]}]}, "competing_reactions": {"fastest_steps_of_each_reactant_and_ligand": {"MoBr4*": [{"step": "MoBr4* → MoBr3* + Br*, with no saddle by assumption", "values": "as above"}, {"step": "MoBr4* → MoBr3* + Br*", "rev-vdW-DF2": [-0.58, 0.17, 11.0, 11.3, 11.6], "r²SCAN+rVV10": [-0.58, 0.17, 11.0, 11.3, 11.5], "optB88-vdW": [-0.52, 0.23, 10.4, 10.8, 11.1], "RPBE": [-0.5, 0.31, 9.5, 10.0, 10.4], "bonds_at_the_saddle": "Mo–Br 2.91 Å", "log10_prefactor": 12.8}, {"step": "MoBr4* + Si* → MoBr3* + SiBr*", "rev-vdW-DF2": [-0.31, 0.48, 7.5, 8.5, 9.1], "r²SCAN+rVV10": [-0.37, 0.53, 7.1, 8.1, 8.8], "optB88-vdW": [-0.32, 0.45, 7.9, 8.8, 9.4], "RPBE": [-0.51, 0.42, 8.2, 9.0, 9.6], "bonds_at_the_saddle": "Mo–Br 3.81 Å, Br–Si 2.80 Å", "log10_prefactor": 12.7}, {"step": "MoBr4* → MoBr4(g)", "rev-vdW-DF2": [3.6, 3.6, -18.9, -12.4, -7.8], "r²SCAN+rVV10": [3.33, 3.33, -16.0, -10.0, -5.8], "optB88-vdW": [3.52, 3.52, -18.0, -11.7, -7.2], "RPBE": [1.73, 1.73, 1.1, 4.1, 6.2], "log10_prefactor": 19.3}], "SiHCl3*": [{"step": "SiHCl3* → SiCl3* + H*", "values": "as above"}, {"step": "SiHCl3* → SiHCl2* + Cl*", "note": "Its top is the highest of several saddles.", "rev-vdW-DF2": [-1.01, 0.01, 12.0, 12.0, 12.0], "r²SCAN+rVV10": [-0.93, 0.0, 12.0, 12.0, 12.0], "optB88-vdW": [-0.89, 0.02, 11.8, 11.8, 11.9], "RPBE": [-0.76, 0.08, 11.1, 11.3, 11.4], "bonds_at_the_saddle": "Si–Cl 2.04 Å", "log10_prefactor": 12.0}, {"step": "SiHCl3* → SiHCl3(g)", "rev-vdW-DF2": [0.49, 0.49, 11.2, 12.0, 12.5], "r²SCAN+rVV10": [0.52, 0.52, 10.9, 11.7, 12.2], "optB88-vdW": [0.56, 0.56, 10.5, 11.3, 11.9], "RPBE": [-0.21, 0.0, 13.0, 13.1, 13.1], "log10_prefactor": 16.2}], "H2*": [{"step": "H2* → H2(g)", "values": "as above"}, {"step": "H2* → 2 H*", "values": "as above"}, {"step": "H2* + Br* → HBr* + H*", "rev-vdW-DF2": [1.18, 1.18, 1.1, 3.3, 4.9], "r²SCAN+rVV10": [1.19, 1.23, 0.7, 2.9, 4.5], "optB88-vdW": [1.22, 1.22, 0.6, 2.9, 4.6], "RPBE": [1.17, 1.17, 1.2, 3.4, 4.9], "bonds_at_the_saddle": "H–H 4.16 Å, H–Br 1.45 Å", "log10_prefactor": 13.7}]}, "the_precursor_alone": {"about": "One dose and purge of the precursor on the clean face at 400 °C, in rev-vdW-DF2's simulation.", "gases_given_off_less_taken_up_per_nm2": {"MoBr4(g)": -6.1, "SiBr4(g)": 3.8, "Br2(g)": 1.0, "MoBr3(g)": 0.0093, "Br(g)": 0.0078}, "left_on_each_nm2": {"Br*": 3.0, "MoBr3*": 1.3, "MoBr2*": 0.17}, "doubt": "For its gases to leave at 400 °C, the model's crowding has to weaken their binding: Br2's by at least 1.2 eV. On a real face they may stay, or react in another way.", "one_of_its_routes": "MoBr4(g) → MoBr3* + Br*", "steps": [{"step": "MoBr4(g) → MoBr4*", "values": "as above"}, {"step": "MoBr4* → MoBr3* + Br*, with no saddle by assumption", "values": "as above"}]}, "by_thermodynamics": {"about": "Each reactant's most favourable overall reaction by itself or with the film, whatever its rate, among the calculated solids and this network's gases, by rev-vdW-DF2's free energy at 300 °C.", "MoBr4": {"reaction": "1/5 Mo3Si(s) + MoBr4(g) → 8/5 MoBr2(s) + 1/5 SiBr4(g)", "electronic energy, and free energy at 200, 300 and 400 °C with each gas at 1 bar, in eV": {"rev-vdW-DF2": [-2.24, -1.24, -1.04, -0.85], "r²SCAN+rVV10": [-2.16, -1.15, -0.96, -0.76], "optB88-vdW": [-2.36, -1.35, -1.16, -0.96], "RPBE": [-0.94, 0.06, 0.26, 0.45]}, "agreement": "The functionals disagree on the sign at 300 °C, where they differ by up to 1.42 eV, or 166% of its mean size."}, "SiHCl3": {"reaction": "5/16 Mo3Si(s) + SiHCl3(g) → 3/16 Mo5Si3(s) + 3/4 SiCl4(g) + 1/2 H2(g)", "electronic energy, and free energy at 200, 300 and 400 °C with each gas at 1 bar, in eV": {"rev-vdW-DF2": [-0.18, -0.26, -0.27, -0.28], "r²SCAN+rVV10": [-0.19, -0.27, -0.28, -0.29], "optB88-vdW": [-0.14, -0.21, -0.22, -0.23], "RPBE": [-0.11, -0.18, -0.2, -0.21]}, "agreement": "The functionals agree on the sign at 300 °C, where they differ by up to 0.08 eV, or 33% of its mean size."}, "H2": "none"}, "decomposition_in_the_gas": {"method": "Single points in Gaussian bases in our DFT code, on PBE0-D3(BJ) structures, for the single steps that a search with the learned potential OrbMol-v2 found likeliest. Saddles have transition-state theory's rates, and bonds that break without one a ceiling, from rejoining at every collision. The rates are for 10 Pa of the vapour in 100 Pa of N2, and are forward ones alone, so less is lost where the products rejoin. Surfaces, chains and routes of several steps aren't counted, and can be far faster. Against 5 measured rates of silanes' and aluminium alkyls' eliminations at high pressure, the rates were off by a mean factor of 18.1 in ωB97M-V, 19.8 in PBE0-D3(BJ) and 86.0 in r²SCAN-D4. As free-energy barriers, in ωB97M-V, 8 differences between them of over 0.2 eV (0.68 on average) were 29% off, and 100% had the right sign. So ωB97M-V missed our pass mark (tenfold, with differences under 50% off and 85% right in sign). No transition metal's rate was checked, nor the slowing at low pressure. These rates aren't in the simulation.", "MoBr4": {"fastest_at_400_°C": "MoBr4 → MoBr3 + Br", "log10 of a ceiling on the calculated channels' forward rate per second at 200, 300 and 400 °C": {"ωB97M-V": [-12.1, -7.7, -4.7], "PBE0-D3(BJ)": [-14.4, -9.6, -6.3], "r²SCAN-D4": [-16.7, -11.4, -7.8], "ωB97M(2)": [-14.8, -9.8, -6.5], "CCSD(T)": [-13.7, -9.0, -5.8]}}, "SiHCl3": {"fastest_at_400_°C": "SiHCl3 → SiCl2 + HCl", "log10 of the calculated channels' forward rate per second at 200, 300 and 400 °C": {"ωB97M-V": [-18.0, -12.5, -8.6], "PBE0-D3(BJ)": [-16.2, -11.0, -7.4], "r²SCAN-D4": [-15.6, -10.5, -7.0], "ωB97M(2)": [-18.8, -13.1, -9.2], "CCSD(T)": [-18.4, -12.8, -8.9]}}, "H2": {"fastest_at_400_°C": "H2 → 2 H", "log10 of a ceiling on the calculated channels' forward rate per second at 200, 300 and 400 °C": {"ωB97M-V": [-39.8, -31.6, -25.8], "PBE0-D3(BJ)": [-38.0, -30.1, -24.5], "r²SCAN-D4": [-39.4, -31.3, -25.6], "ωB97M(2)": [-39.8, -31.6, -25.8], "CCSD(T)": [-40.2, -31.9, -26.1]}}}}, "simulated_growth": {"about": "Simulated every 25 °C. Growth is the metal's atoms a nm² in the last cycle, and counts from 0.15. It's unlimited, as in chemical vapour deposition, if it's over 30 or if a dose of the precursor by itself still deposits over a quarter as much after 200 to 1,900 s of it, on the shared steps, which lack any traps or routes that this cycle's add. That deposit may then still be changing, by tenfold or more. What one reactant deposits otherwise is named at about that share, and etching is a net loss of the metal. Such rates assume an endless supply of gas. Self-limited growth needn't be saturated, since the cycle may clear the residues that stop a reactant by itself. A window is where growth is self-limited, the metal's share of the deposit is within 9 at.% of the film's, the precursor doesn't go on depositing with its residues, and no foreign solid is named. One is named only if it's favoured at the end of every dose (in unlimited growth, of the precursor's), among the elements and the incomplete set of compounds, nearly all binary, that were calculated. The face also has to hold over one atom a nm² of each of its foreign elements, even if only in whole ligands, so a solid may be favoured within a window too. Of several, the one that gains most for each of its atoms is named, though another may be more stable. Where the cycles swing, and no solid passes that test in all of them, one that passes it in over half of them is named. All four functionals put every checked deposition from a halide, a carbonyl or RuO4 too far uphill, by about half of its enthalpy's mean size, so a lack of growth, or etching, may be false even where they agree.", "doubt": "Any metal from the precursor by itself grows at this compound face's rates, though it would soon cover the face, so such growth may be false. MoBr3 leaves as fast as its vapour pressure in the model allows at 400 °C in r²SCAN+rVV10. That rate is an upper bound, and the pressure can be several powers of ten off, so any etching, onset or end of growth there is unsure. Up to 400 °C the film is etched as MoCl4 in only some functionals (400 °C in RPBE), so that may be their error. In rev-vdW-DF2 at 200 to 400 °C a dose converts or removes nearly all of the main solid in the one layer within reach, so with a deeper reach it might go on.", "rev-vdW-DF2": {"°C": [100, 150, 200, 250, 300, 350, 400], "Mo in a cycle": [0.015, 0.3, 2.5, 6.8, 11, 12, 12], "Si in a cycle": [0.011, 0.12, 1.5, 10, 22, 23, 23], "Mo from the precursor alone": [0.0095, 0, 0.0078, 0, 0.013, 0.091, 0.5], "still_changing_in_the_last_cycle": "75 °C", "at_125_°C_where_the_cycles_give_no_growth": {"left_on_each_nm2": {"SiBr3*": 2.8, "MoBr3*": 2.4, "Br*": 0.34, "Cl*": 0.31}, "most_limiting_step": "MoBr* → Mo* + Br*, in the dose and purge of H2. Its barrier on the bare face is 0.85 eV. Made ten times faster both ways, it raises the growth a few cycles later from 0.069 to 0.2, the most of 18 tried that pile up no residue. Over the last 20 of 200 more cycles the mean growth is 0.15 with that haste, and 0.069 without. It makes a bare adatom, which real growth may not need."}}, "r²SCAN+rVV10": {"outcomes": {"50 to 100 °C": "no growth of Mo3Si", "125 to 275 °C": "self-limited growth, off the film's composition", "300 to 650 °C": "self-limited growth, off the film's composition; a dose converts or removes nearly all of the main solid within reach, so the amounts may depend on that assumed depth"}, "°C": [100, 150, 200, 250, 300, 350, 400], "Mo in a cycle": [0.027, 0.55, 2.5, 4.9, 12, 15, 15], "Si in a cycle": [0.055, 0.63, 4.7, 9.8, 23, 30, 30], "Mo from the precursor alone": [0, 0, 0, 0.0055, 0, 0, -0.011], "still_changing_in_the_last_cycle": "75 to 100 °C", "at_100_°C_where_the_cycles_give_no_growth": {"left_on_each_nm2": {"MoBr3*": 2.4, "SiBr2Cl*": 1.7, "Cl*": 0.94, "SiBrCl2*": 0.55}, "most_limiting_step": "SiBrCl2* + Cl* → SiBrCl3*, in the dose and purge of SiHCl3. Its barrier on the bare face is 1.42 eV. Made ten times faster both ways, it raises the growth a few cycles later from 0.027 to 0.079, the most of 13 tried that pile up no residue. Over the last 20 of 200 more cycles the mean growth is 0.17 with that haste, and 0.025 without."}}, "optB88-vdW": {"outcomes": {"50 °C": "no growth of Mo3Si, with solid MoBr2 favoured", "75 to 125 °C": "no growth of Mo3Si", "200 to 525 °C": "self-limited growth, off the film's composition; a dose converts or removes nearly all of the main solid within reach, so the amounts may depend on that assumed depth", "550 to 600 °C": "unlimited growth, off the film's composition; a dose converts or removes nearly all of the main solid within reach, so the amounts may depend on that assumed depth", "625 to 650 °C": "unlimited growth, off the film's composition"}, "°C": [100, 150, 200, 250, 300, 350, 400], "Mo in a cycle": [0.025, 0.39, 2.5, 5.9, 10, 11, 11], "Si in a cycle": [0.015, 0.16, 1.5, 7.7, 20, 20, 19], "Mo from the precursor alone": [0.013, 0.0063, 0.0054, 0, 0, 0.011, 0.073], "earlier_cycles_that_did_grow_where_the_last_doesn't,_if_ten_or_more": {"125 °C": 10}, "at_125_°C_where_the_cycles_give_no_growth": {"left_on_each_nm2": {"MoBr3*": 2.4, "SiBr3*": 2.0, "Cl*": 0.75, "SiBr2Cl*": 0.72}, "most_limiting_step": "SiHCl3* → SiCl3* + H*, in the dose and purge of SiHCl3. Its barrier on the bare face is 0.02 eV. Made ten times faster both ways, it raises the growth a few cycles later from 0.081 to 0.33, the most of 21 tried that pile up no residue. Over the last 20 of 200 more cycles the mean growth is 0.4 with that haste, and 0.081 without."}}, "RPBE": {"outcomes": {"50 to 150 °C": "no growth of Mo3Si", "175 °C": "no growth of Mo3Si; a dose converts or removes nearly all of the main solid within reach, so the amounts may depend on that assumed depth", "200 °C": "self-limited growth, off the film's composition; a dose converts or removes nearly all of the main solid within reach, so the amounts may depend on that assumed depth", "225 °C": "self-limited growth; a dose converts or removes nearly all of the main solid within reach, so the amounts may depend on that assumed depth", "375 °C": "no growth of Mo3Si", "400 to 425 °C": "etching", "450 to 650 °C": "etching; a dose converts or removes nearly all of the main solid within reach, so the amounts may depend on that assumed depth"}, "°C": [100, 150, 200, 250, 300, 350, 400], "Mo in a cycle": [0.015, 0.079, 0.25, 0.89, 1.0, 0.46, -0.56], "Si in a cycle": [0.0053, 0.035, 0.15, 0.36, 0.34, 0.15, -0.19], "Mo from the precursor alone": [0.028, 0, 0, 0, -0.038, "etches all within reach", "etches all within reach"], "at_175_°C_where_the_cycles_give_no_growth": {"left_on_each_nm2": {"Br*": 5.8}, "most_limiting_step": "SiHCl3* → SiCl3* + H*, in the dose and purge of SiHCl3. Its barrier on the bare face is 0.09 eV. Made ten times faster both ways, it raises the growth a few cycles later from 0.1 to 0.23, the most of 14 tried that pile up no residue. Over the last 20 of 200 more cycles the mean growth is 0.23 with that haste, and 0.1 without."}}, "rev-vdW-DF2, if every adsorbate crowds every other": {"50 to 100 °C": "no growth of Mo3Si, with solid MoBr2 favoured", "125 to 175 °C": "no growth of Mo3Si", "200 to 225 °C": "self-limited growth", "250 to 300 °C": "self-limited growth, off the film's composition", "375 to 425 °C": "self-limited growth, off the film's composition; a dose converts or removes nearly all of the main solid within reach, so the amounts may depend on that assumed depth", "450 to 475 °C": "unlimited growth, off the film's composition, with solid MoBr2 favoured; a dose converts or removes nearly all of the main solid within reach, so the amounts may depend on that assumed depth", "500 to 550 °C": "unlimited growth, off the film's composition; a dose converts or removes nearly all of the main solid within reach, so the amounts may depend on that assumed depth", "575 to 650 °C": "unlimited growth, off the film's composition"}, "rev-vdW-DF2, if a metal atom can join or leave the film with one halogen, as at a kink": {"50 to 75 °C": "no growth of Mo3Si, with solid MoBr2 favoured", "100 °C": "no growth of Mo3Si", "200 to 450 °C": "self-limited growth, off the film's composition; a dose converts or removes nearly all of the main solid within reach, so the amounts may depend on that assumed depth", "475 °C": "unlimited growth, off the film's composition, with solid MoBr2 favoured; a dose converts or removes nearly all of the main solid within reach, so the amounts may depend on that assumed depth", "500 to 575 °C": "unlimited growth, off the film's composition; a dose converts or removes nearly all of the main solid within reach, so the amounts may depend on that assumed depth", "600 to 650 °C": "unlimited growth, off the film's composition"}}, "one_simulated_cycle": {"about": "Cycle 100 of rev-vdW-DF2's simulation at 175 °C, on each nm². Only the largest amounts are given.", "doses": [{"dose": "MoBr4", "gases_given_off_less_taken_up": {"MoBr4(g)": -1.2, "SiBr4(g)": 0.027}, "left_after_its_purge": {"SiBr3*": 2.8, "MoBr3*": 2.6, "Cl*": 0.64, "Br*": 0.34}, "change_in_solids": {"Mo3Si(s)": 1.2, "Mo5Si3(s)": -0.81, "Mo(s)": 0.52}}, {"dose": "SiHCl3", "gases_given_off_less_taken_up": {"SiHCl3(g)": -1.7, "H2(g)": 0.83, "SiBr2Cl2(g)": 0.77, "SiBr3Cl(g)": 0.19, "MoBr4(g)": 0.17, "SiBr4(g)": 0.13, "SiBrCl3(g)": 0.13}, "left_after_its_purge": {"Cl*": 2.8, "MoBr3*": 2.4, "SiBr3*": 1.2, "Br*": 0.79, "SiBr2Cl*": 0.71}, "change_in_solids": {"Mo3Si(s)": -1.3, "Mo5Si3(s)": 0.87, "Mo(s)": -0.52}}, {"dose": "H2", "gases_given_off_less_taken_up": {"HCl(g)": 2.9, "H2(g)": -2.1, "HBr(g)": 1.2}, "left_after_its_purge": {"Br*": 3.0, "SiBr3*": 1.5, "MoBr3*": 1.3, "Cl*": 0.64, "MoBr2*": 0.09}, "change_in_solids": {"Mo3Si(s)": 0.31}}]}, "simulated_window_up_to_400_°C": {"rev-vdW-DF2": "150 to 175 °C", "r²SCAN+rVV10": "none", "optB88-vdW": "150 to 175 °C", "RPBE": "225 to 350 °C", "agreement": "The functionals disagree on whether there is one.", "rev-vdW-DF2, if every adsorbate crowds every other": "200 to 225 and 325 to 350 °C", "rev-vdW-DF2, if the steps whose tops weren't found have no barrier": "150 to 175 °C", "rev-vdW-DF2, if a metal atom can join or leave the film with one halogen, as at a kink": "125 to 175 °C", "caveat": "Within rev-vdW-DF2's window, a long dose of the precursor by itself favours solid MoBr2. It might go on decomposing on that solid, which the model can't show, so a real window may end far lower.", "solids_within_a_cycle": "At 175 °C rev-vdW-DF2 favours solid MoBr2 after MoBr4, by 0.18 eV an atom. The model keeps such atoms on top, for another dose to remove, so a real film may be less pure, or that solid.", "self-limited growth, without the window's other conditions": {"rev-vdW-DF2": "150 to 400 °C", "r²SCAN+rVV10": "125 to 400 °C", "optB88-vdW": "150 to 400 °C", "RPBE": "200 to 350 °C"}}}